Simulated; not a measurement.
{"formula": "CrNi2Pt", "space_group": "P4/mmm", "property": "plasma frequency and Fermi velocity", "method": {"name": "r²SCAN", "program": "The DFT code and BoltzTraP2 26.3.1", "known_error": "In our tests on 28 metals, its plasma frequencies missed the measured ones by 13% in the median and were mostly too high, most of all in the magnets Fe and FeSn, at 1.7 and 2.6 times the measured."}, "notes": ["BoltzTraP2 interpolated the bands from 2366 irreducible k-points. The sums over the Fermi surface are at 300 K, without spin–orbit coupling. The plasma frequency is Drude's, unscreened. All electrons are taken to have one mean free path λ, which isn't calculated. Correlations that make electrons heavier are left out.", "These are the figures of the magnetic order that is given, and can change much with that order.", "The remaining notes are on the crystal's structure and ground state.", "r²SCAN puts the magnetic metals Cr, Fe and Co too low in energy beside many of their compounds, so one that has been made can seem unstable, most of all where that element is among its competing phases.", "r²SCAN can give a metal moments that are too large, or that the real one lacks, and can choose the wrong order."], "values": {"plasma_frequency_eV": 4.93, "rms_fermi_velocity_1e5_m_per_s": 3.76, "resistivity_times_mean_free_path_1e-16_ohm_m2": 8.59, "lowest_plasma_frequency_eV": 4.85, "highest_plasma_frequency_eV": 5.08, "resistivity_times_mean_free_path_along_best_axis_1e-16_ohm_m2": 7.77, "resistivity_times_mean_free_path_along_worst_axis_1e-16_ohm_m2": 9.07, "spin_polarisation_of_current_percent": 61}, "structure": {"cell": {"a": 3.696, "c": 3.626}, "sites": [["Cr", "1a", 0, 0, 0], ["Ni", "2e", 0, 0.5, 0.5], ["Pt", "1c", 0.5, 0.5, 0]], "relaxed_in": "r²SCAN", "starting_structure": "a calculated one from the Open Quantum Materials Database"}, "ground_state": {"method": "r²SCAN", "program": "dft", "energy_above_hull_meV_per_atom": 79, "magnetic_order": "ferrimagnetic"}, "notes_on_the_results": {"notes": ["The plasma frequency is 4.85 eV in the ab plane and 5.08 along c, with a root mean square of 4.93.", "The resistivity times λ is 9.07 × 10⁻¹⁶ Ω m² in the ab plane and 7.77 along c, with a harmonic mean of 8.59.", "The mean plasma frequency is 4.42 eV for the majority spin and 2.17 eV for the minority spin, which add in squares. In these sums the two spins have 0.76 and 0.06 states per eV and atom, with root-mean-square velocities of 3.50 and 6.18 × 10⁵ m/s. With one relaxation time, the current's spin polarisation is 61%, in favour of the majority spin."]}, "run_times": {"this_property": ["r²SCAN single point with band energies (4 atoms, 4,056 k-points, bands at 150 k-points, spin-polarised): 22 s on 4 vCPUs (AMD EPYC).", "r²SCAN single point with band energies, 9 runs (4 atoms, 4,056 k-points, spin-polarised): from 7 s (bands at 320 k-points) to 16 s (bands at 789 k-points) on 16 vCPUs (AMD EPYC), summing to 1.9 min.", "BoltzTraP2, band interpolation and Boltzmann transport, 4 runs (4 atoms, 18 bands): from 20 s (150 irreducible k-points) to 69 s (2,366 irreducible k-points) on 4 vCPUs (AMD EPYC), summing to 2.3 min.", "Together these used 41 vCPU-minutes."]}}